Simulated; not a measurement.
{"formula": "Y5RhIr4", "space_group": "P4/mmm", "property": "Bader charges", "method": {"name": "r²SCAN, with Bader's analysis of the density", "program": "our DFT code", "known_error": "In our tests on over 100 crystals, our DFT code's and VASP's mean charges of an element differed by 0.01 e in the median, and by about 0.3 e at most, in perchlorates, where our DFT code's match a calculation with all the electrons."}, "notes": ["A Bader charge is not an oxidation state: in a salt it's usually smaller, and in an alloy it also counts how the atoms share the space.", "Our own script averages the atoms' charges, and gives any maximum of the density on a bond between two like atoms of a non-metal or metalloid to those atoms.", "Electrons between the atoms, as in an electride, count as an atom's unless the density has a maximum there.", "The values leave out spin–orbit coupling."], "caution": "The crystal's structure or ground state is in some doubt; see the notes after the results.", "values": {"mean_charges_e": {"Y": 1.68, "Rh": -1.49, "Ir": -1.73}, "mean_basin_volumes_Å3": {"Y": 13.8, "Rh": 24.8, "Ir": 26.4}}, "structure": {"cell": {"a": 3.432, "c": 16.941}, "sites": [["Y", "1a", 0, 0, 0], ["Y", "2g", 0, 0, 0.2001], ["Y", "2g", 0, 0, 0.3996], ["Rh", "1d", 0.5, 0.5, 0.5], ["Ir", "2h", 0.5, 0.5, 0.1001], ["Ir", "2h", 0.5, 0.5, 0.3012]], "relaxed_in": "r²SCAN", "starting_structure": "a calculated one from the Alexandria database"}, "ground_state": {"method": "r²SCAN", "program": "our DFT code", "energy_above_hull_meV_per_atom": 6, "magnetic_order": "antiferromagnetic", "kind_of_order_is_decided_in_this_method": false}, "notes_on_the_results": {"notes": ["The remaining notes are on the crystal's structure and ground state.", "The magnetic order is undecided, since the lowest states are too close to rank with confidence. DFT often gives a metal weak moments that the real one lacks, so this one's may not be real.", "The ground state leaves out spin–orbit coupling, which would change its few states at the Fermi level."]}, "run_times": {"this_property": ["Our DFT code, r²SCAN single point with Bader charges (20 atoms, 200 k-points, spin-polarised): 80 s on 16 vCPUs (AMD EPYC)."]}}